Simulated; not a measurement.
{"formula": "Ba2DyNbO6", "space_group": "Fm-3m", "property": "orbital make-up of the electronic states", "method": {"name": "r²SCAN, with Löwdin's projections of the states", "program": "our DFT code", "known_error": "In our tests on 61 crystals, our DFT code and VASP agreed within 0.05 eV on a centre and 1 point on a share nine times in ten, but another choice of orbitals often changes a share by 10 to 60% of itself, and typically moves a centre by 0.1 eV, or by 0.3 for an early metal's d and 0.7 for a metal's p."}, "notes": ["Our DFT code projects the states on free atoms' orbitals, made orthogonal by Löwdin's method, and our own script averages over energy, so counts and shares are approximate.", "A shell's centre is the mean energy of the middle 80% of its filled states, over all its element's atoms, and its marks are the means around their 10% and 90% points. Its count includes its share of the bonds, so a formally empty shell has one too.", "What a shell has below the lowest energy that is counted, as in the 2s bands of N, O and F, is left out, so its count can be short.", "Energies are from the valence-band top, and states are counted down to −12 eV, or −17 for Ba 5p. A shell may have gaps between its marks, so its centre is a mean and needn't be a level. Weight in a distant band can pull a mark far out, and the centre too.", "The shares of the highest filled and the lowest empty state are means over any states that are degenerate with them. Those within 0.3 eV can differ, since a flatter band nearby can outweigh that state.", "The rest of the states lies in shells that aren't named, such as most elements' outer s, or in no orbital, as between the atoms. Most metals' empty p shells aren't projected on, so their neighbours' counts and shares take in part of that weight.", "The empty d shell of Ba is projected on for the shares, and not for the counts.", "The d shells of Ba and Dy are wide enough to take in part of the neighbours' states, so their weight in the filled states can be too high.", "These states are calculated without spin–orbit coupling, which would split Ba 5p.", "The remaining notes are on the crystal's structure and ground state.", "Dy is calculated as trivalent, with its 4f electrons held in the core, so their moment and levels are left out. Its PAW file is pslibrary's, regenerated with an added f projector that was set by agreement with VASP.", "The gap in r²SCAN is usually too narrow, but the 4f levels that are left out, above all Pr's and Tb's, can really lie inside a wide gap, and make the real one narrower still."], "values": {"filled_shells": {"Ba 5p": {"electrons_per_atom": 5.9, "centre_eV": -10.82, "lower_mark_eV": -11.0, "upper_mark_eV": -10.2}, "Dy 5d": {"electrons_per_atom": 1.4, "centre_eV": -2.39, "lower_mark_eV": -5.7, "upper_mark_eV": -1.0}, "Nb 4d": {"electrons_per_atom": 2.6, "centre_eV": -3.21, "lower_mark_eV": -3.9, "upper_mark_eV": -2.6}, "O 2p": {"electrons_per_atom": 5.1, "centre_eV": -1.65, "lower_mark_eV": -3.4, "upper_mark_eV": -0.4}}, "shares_within_0.3_eV_of_the_valence_band_top_percent": {"O 2p": 97, "Ba 5d": 2, "the rest": 1}, "shares_within_0.3_eV_of_the_conduction_band_bottom_percent": {"Nb 4d": 61, "Dy 5d": 20, "O 2p": 9, "Ba 5d": 8, "the rest": 2}, "shares_of_the_highest_filled_state_percent": {"O 2p": 99, "the rest": 1}, "shares_of_the_lowest_empty_state_percent": {"Nb 4d": 54, "Dy 5d": 26, "Ba 5d": 9, "O 2p": 8, "the rest": 2}}, "structure": {"cell": {"a": 8.461}, "sites": [["Ba", "8c", 0.25, 0.25, 0.25], ["Dy", "4a", 0, 0, 0], ["Nb", "4b", 0.5, 0.5, 0.5], ["O", "24e", 0.2642, 0, 0]], "relaxed_in": "r²SCAN", "starting_structure": "a calculated one from the Materials Project"}, "ground_state": {"method": "r²SCAN", "program": "our DFT code", "energy_above_hull_meV_per_atom": 0, "magnetic_order_without_4f_moments": "none"}, "notes_on_the_results": {"notes": ["The highest energy at which Ba 5p holds most of the states is −10.61 eV, and the next band begins 6.50 eV above that."]}, "run_times": {"this_property": ["Our DFT code, r²SCAN single point with density of states, 2 runs (10 atoms, 5×5×5 k-mesh, 12×12×12 k-mesh for the density of states): 7 s each on 16 vCPUs (AMD EPYC).", "Of these, the runs added for the analysis of the shells (methods run: r²SCAN) used 1.9 vCPU-minutes.", "Of these, the runs added for the analysis of the band edges (methods run: r²SCAN) used 1.9 vCPU-minutes.", "A calculation may also rest on runs that weren't added for it."]}}